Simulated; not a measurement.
{"material": "amorphous Y₀.₇Si₀.₃O₁.₆₅ on monolayer MoS₂", "family": "amorphous insulators on monolayer channels", "design": {"channel": "MoS2", "host": "Y", "guest": "Si", "share": 0.3, "nitrogen": 0}, "what": "one cell of amorphous Y₀.₇Si₀.₃O₁.₆₅", "formula": "Y28O66Si12", "method": "Quenched from the melt with the learned potential PET-MAD, which also gave the vibrations, and relaxed with its cell in r²SCAN (our DFT code). The gap with vibrations is from one snapshot, so its difference from the gap at rest is noisy. A gap is at Γ. It passes over one filled level for every 20 anions, and up to as many empty ones that are spread over fewer than ten atoms. The optical permittivity is from r²SCAN in VASP.", "check_against_measurements": {"summary": "This method failed its check, against 20 barriers for holes by photoemission on MoS₂ and WS₂ of one or more layers. A change of insulator was 1.31 eV off (root mean square), where 0.5 was allowed and predicting no change gives 1.28. The values were 1.0 eV off, and the worst, one each of TiO₂ and ZnO, 2.5 eV. Three changes of channel on silica were 0.95 eV off, against 0.57. Six conduction edges by internal photoemission were from 0.4 eV too low to 1.4 eV too high. These figures are from before hydrogen was tethered to the anions in the melt. The channel's gap, which the barrier for electrons subtracts, is unchecked, as are the density, the permittivity and the bonds.", "properties": {}}, "caveats": ["By our own rule, a cell is partly crystallised if its cations' strongest Bragg peak is over half a perfect crystal's. Glassy ones have 0.15 to 0.4 of it, and some lie between.", "The hybrid's gaps of these glasses can miss those of real films by about 2 eV either way. Silica's is 9.9 eV against a measured 8.9 (Afanas'ev and Stesmans, 2000)."], "quench_ps": 13.8, "partly_crystallised": false, "density_g_cm3": 4.316, "optical_permittivity_zz": 3.274, "gap_ev": {"r2scan": 4.381, "hse06": 5.395, "dielectric_dependent_pbe0": 6.635, "dielectric_dependent_pbe0_with_vibrations": 6.542}, "cations": {"Si": {"anions_around": 4.0, "median_bond_angstrom": 1.632}, "Y": {"anions_around": 6.571, "median_bond_angstrom": 2.309}}, "largest_force_left_ev_angstrom": 0.045, "structure_from_learned_potential": {"lattice_angstrom": [[11.455, 0.0, 0.0], [0.0, 11.455, 0.0], [0.0, 0.0, 11.455]], "sites_fractional": [["O", 0.537, 0.6984, 0.2153], ["Si", 0.9673, 0.417, 0.4988], ["Y", 0.1088, 0.0805, 0.4386], ["Y", 0.191, 0.346, 0.3696], ["Si", 0.8492, 0.5462, 0.8882], ["Si", 0.3595, 0.3899, 0.1178], ["O", 0.6908, 0.0945, 0.6485], ["O", 0.8736, 0.7509, 0.222], ["O", 0.0261, 0.7862, 0.8576], ["O", 0.9403, 0.1599, 0.7813], ["O", 0.0494, 0.2177, 0.3179], ["O", 0.3297, 0.4262, 0.984], ["Y", 0.4462, 0.0106, 0.0314], ["Y", 0.9357, 0.3123, 0.0013], ["O", 0.6067, 0.0924, 0.9719], ["Y", 0.5282, 0.1373, 0.7381], ["Si", 0.4992, 0.7268, 0.0829], ["Y", 0.6867, 0.48, 0.1103], ["Si", 0.0791, 0.169, 0.7564], ["Y", 0.3872, 0.5784, 0.8671], ["O", 0.3099, 0.4761, 0.7227], ["O", 0.7853, 0.7889, 0.4653], ["O", 0.791, 0.8846, 0.9248], ["O", 0.8672, 0.9039, 0.6681], ["O", 0.7552, 0.4414, 0.9144], ["Si", 0.6532, 0.4958, 0.4046], ["Y", 0.9348, 0.6091, 0.3388], ["O", 0.1139, 0.2389, 0.0337], ["O", 0.4845, 0.1659, 0.424], ["Y", 0.9463, 0.9576, 0.8318], ["O", 0.1361, 0.2915, 0.7937], ["O", 0.3548, 0.7224, 0.0915], ["Y", 0.2667, 0.2435, 0.93], ["O", 0.1333, 0.7578, 0.1364], ["O", 0.5522, 0.8485, 0.0361], ["Y", 0.5345, 0.2572, 0.2536], ["O", 0.4703, 0.9417, 0.6738], ["Y", 0.7898, 0.0297, 0.0572], ["Y", 0.3699, 0.0083, 0.3567], ["O", 0.3785, 0.0932, 0.8701], ["O", 0.5314, 0.3056, 0.617], ["O", 0.4052, 0.7245, 0.6018], ["O", 0.0765, 0.6598, 0.6694], ["Y", 0.2147, 0.7544, 0.5067], ["Y", 0.6668, 0.7457, 0.877], ["O", 0.5945, 0.9379, 0.3976], ["O", 0.8233, 0.6395, 0.9939], ["O", 0.7406, 0.5814, 0.3253], ["O", 0.8031, 0.6128, 0.7695], ["Y", 0.8648, 0.1449, 0.6019], ["O", 0.3593, 0.3533, 0.4729], ["O", 0.09, 0.3918, 0.5616], ["O", 0.976, 0.4836, 0.8805], ["O", 0.3756, 0.2468, 0.1112], ["O", 0.5944, 0.2824, 0.8457], ["O", 0.9058, 0.0469, 0.4532], ["O", 0.2763, 0.582, 0.4484], ["Y", 0.3759, 0.5941, 0.2894], ["O", 0.9027, 0.1619, 0.144], ["Y", 0.1282, 0.4772, 0.7353], ["Y", 0.6886, 0.9207, 0.5768], ["O", 0.625, 0.7819, 0.6876], ["O", 0.0018, 0.4327, 0.3585], ["O", 0.91, 0.5429, 0.5253], ["Y", 0.0815, 0.0941, 0.155], ["O", 0.2606, 0.1547, 0.3432], ["O", 0.6985, 0.1514, 0.3074], ["O", 0.5545, 0.6232, 0.0014], ["O", 0.2039, 0.8329, 0.7103], ["O", 0.3666, 0.1611, 0.6218], ["O", 0.1397, 0.0634, 0.8294], ["Si", 0.4335, 0.2471, 0.5294], ["Y", 0.9661, 0.7727, 0.0495], ["Y", 0.6867, 0.7662, 0.305], ["Y", 0.2772, 0.0062, 0.6922], ["O", 0.5324, 0.5462, 0.7477], ["O", 0.2031, 0.6386, 0.8546], ["O", 0.0844, 0.9631, 0.2939], ["O", 0.4787, 0.4462, 0.1735], ["O", 0.5224, 0.5532, 0.4009], ["O", 0.8596, 0.409, 0.1476], ["O", 0.9746, 0.9645, 0.0383], ["O", 0.633, 0.2962, 0.0815], ["O", 0.6661, 0.3804, 0.3211], ["Y", 0.8945, 0.7135, 0.6148], ["Si", 0.6557, 0.2274, 0.96], ["Si", 0.6398, 0.0256, 0.2939], ["Y", 0.4232, 0.5204, 0.5763], ["O", 0.2922, 0.9464, 0.1406], ["O", 0.7926, 0.1969, 0.946], ["O", 0.737, 0.943, 0.2275], ["O", 0.2998, 0.7859, 0.306], ["O", 0.0238, 0.7482, 0.4439], ["O", 0.2536, 0.9513, 0.5006], ["Si", 0.1331, 0.7337, 0.7806], ["Si", 0.2581, 0.8098, 0.17], ["O", 0.5207, 0.0509, 0.2149], ["O", 0.456, 0.766, 0.8316], ["Si", 0.4802, 0.799, 0.6964], ["Y", 0.9271, 0.8909, 0.351], ["Y", 0.6616, 0.4285, 0.7216], ["Y", 0.8628, 0.2731, 0.2935], ["O", 0.8747, 0.3101, 0.5069], ["O", 0.0935, 0.1309, 0.6212], ["O", 0.6771, 0.4849, 0.5409], ["O", 0.2646, 0.4369, 0.2152]]}, "structure_after_r2scan": {"lattice_angstrom": [[11.299, -0.205, -0.001], [-0.205, 11.674, -0.187], [-0.001, -0.187, 11.33]], "sites_fractional": [["O", 0.5283, 0.696, 0.2212], ["Si", 0.9721, 0.4361, 0.4855], ["Y", 0.1091, 0.0725, 0.4448], ["Y", 0.1898, 0.3369, 0.3829], ["Si", 0.8407, 0.5498, 0.9027], ["Si", 0.3667, 0.3703, 0.1173], ["O", 0.6943, 0.0876, 0.6483], ["O", 0.87, 0.7559, 0.2174], ["O", 0.0372, 0.8037, 0.8679], ["O", 0.9289, 0.1324, 0.748], ["O", 0.0374, 0.21, 0.338], ["O", 0.3331, 0.415, 0.988], ["Y", 0.4535, 0.02, 0.0379], ["Y", 0.9583, 0.323, 0.0029], ["O", 0.6183, 0.0997, 0.9635], ["Y", 0.5415, 0.1312, 0.7499], ["Si", 0.4983, 0.727, 0.0863], ["Y", 0.6831, 0.4849, 0.1205], ["Si", 0.0638, 0.181, 0.731], ["Y", 0.3762, 0.5775, 0.8769], ["O", 0.2949, 0.4562, 0.7411], ["O", 0.7745, 0.7849, 0.4582], ["O", 0.7923, 0.8932, 0.9322], ["O", 0.847, 0.8554, 0.6841], ["O", 0.7423, 0.4497, 0.9339], ["Si", 0.6566, 0.505, 0.4116], ["Y", 0.9366, 0.5957, 0.2947], ["O", 0.1325, 0.2408, 0.0346], ["O", 0.479, 0.168, 0.4263], ["Y", 0.9397, 0.9532, 0.8146], ["O", 0.0907, 0.2985, 0.8097], ["O", 0.352, 0.7124, 0.083], ["Y", 0.2639, 0.2413, 0.9035], ["O", 0.132, 0.7596, 0.1302], ["O", 0.5533, 0.8502, 0.0497], ["Y", 0.545, 0.2589, 0.2641], ["O", 0.4837, 0.9271, 0.677], ["Y", 0.8005, 0.0476, 0.0544], ["Y", 0.3729, 0.0104, 0.3496], ["O", 0.3792, 0.0813, 0.8728], ["O", 0.5443, 0.3017, 0.6201], ["O", 0.3972, 0.7157, 0.6046], ["O", 0.0279, 0.6503, 0.6851], ["Y", 0.2162, 0.7465, 0.4895], ["Y", 0.6707, 0.7502, 0.8815], ["O", 0.5998, 0.9423, 0.395], ["O", 0.8242, 0.6569, 0.9952], ["O", 0.7266, 0.5883, 0.3134], ["O", 0.7845, 0.595, 0.7792], ["Y", 0.8518, 0.1631, 0.5707], ["O", 0.3496, 0.3383, 0.4984], ["O", 0.0879, 0.424, 0.5631], ["O", 0.968, 0.4917, 0.8949], ["O", 0.3923, 0.2329, 0.1058], ["O", 0.5941, 0.2872, 0.8561], ["O", 0.9137, 0.0142, 0.4887], ["O", 0.2729, 0.5675, 0.4464], ["Y", 0.3779, 0.578, 0.2901], ["O", 0.9118, 0.1883, 0.1387], ["Y", 0.1103, 0.4826, 0.7461], ["Y", 0.6938, 0.9128, 0.581], ["O", 0.6268, 0.7624, 0.6823], ["O", 0.0187, 0.4301, 0.3466], ["O", 0.9099, 0.5565, 0.4824], ["Y", 0.0863, 0.11, 0.1666], ["O", 0.2535, 0.1462, 0.3297], ["O", 0.717, 0.1557, 0.3411], ["O", 0.5566, 0.6268, 0.0037], ["O", 0.1794, 0.8264, 0.6853], ["O", 0.3769, 0.1512, 0.6362], ["O", 0.1495, 0.0859, 0.7842], ["Si", 0.4361, 0.2408, 0.5425], ["Y", 0.9657, 0.8018, 0.0506], ["Y", 0.6883, 0.7777, 0.2908], ["Y", 0.2924, 0.9858, 0.6951], ["O", 0.5159, 0.541, 0.7503], ["O", 0.2003, 0.6472, 0.8329], ["O", 0.0726, 0.9681, 0.2849], ["O", 0.4882, 0.4353, 0.1728], ["O", 0.5153, 0.5306, 0.4117], ["O", 0.8733, 0.4392, 0.1562], ["O", 0.9822, 0.9894, 0.0296], ["O", 0.6568, 0.2897, 0.0975], ["O", 0.6773, 0.3839, 0.3369], ["Y", 0.837, 0.6767, 0.6104], ["Si", 0.6691, 0.2364, 0.9633], ["Si", 0.656, 0.0334, 0.3019], ["Y", 0.4016, 0.5134, 0.5849], ["O", 0.3135, 0.9319, 0.1539], ["O", 0.8075, 0.2156, 0.9359], ["O", 0.7514, 0.959, 0.2256], ["O", 0.2994, 0.766, 0.3039], ["O", 0.0446, 0.7313, 0.407], ["O", 0.2589, 0.953, 0.4967], ["Si", 0.1129, 0.734, 0.7702], ["Si", 0.263, 0.7985, 0.169], ["O", 0.5412, 0.065, 0.2177], ["O", 0.4587, 0.762, 0.8352], ["Si", 0.4839, 0.7856, 0.6974], ["Y", 0.9382, 0.8698, 0.3648], ["Y", 0.652, 0.4345, 0.7318], ["Y", 0.8651, 0.2923, 0.2904], ["O", 0.8729, 0.3336, 0.4998], ["O", 0.0766, 0.1934, 0.5912], ["O", 0.6924, 0.519, 0.5501], ["O", 0.275, 0.4108, 0.2227]]}, "run_times": ["r²SCAN and HSE06 on the channel in our DFT code, 2 runs (3 to 12 atoms): 8 to 30 s each on 16 vCPUs (AMD EPYC, Intel Xeon).", "melt, quench and vibrations of the glass with PET-MAD, 6 runs (106 atoms): 1,943 to 2,225 s each on 4 vCPUs (AMD EPYC).", "r²SCAN relaxation of the glass in our DFT code, 6 runs (106 atoms): 108 to 1,017 s each on 16 vCPUs (AMD EPYC, Intel Xeon).", "levels of the glass in our DFT code, once with HSE06 and twice with dielectric-dependent PBE0, 6 runs (106 atoms): 289 to 596 s each on 16 vCPUs (AMD EPYC, Intel Xeon).", "melt and quench of the film with PET-MAD, 16 runs (126 atoms): 1,366 to 2,150 s each on 4 vCPUs (AMD EPYC).", "relaxation of the sheet on the film with PET-MAD and D3, 16 runs (162 atoms): 492 to 650 s each on 4 vCPUs (AMD EPYC).", "r²SCAN+rVV10 relaxation of the stack in our DFT code, 16 runs (162 atoms): 65 to 199 s each on 16 vCPUs (AMD EPYC, Intel Xeon)."]}